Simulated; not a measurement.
{"formula": "Rb2CeThS4", "space_group": "P2/m", "property": "magnetic ground state among collinear orders", "method": {"name": "r²SCAN+rVV10", "program": "dft", "known_error": "On compounds of Ce, Yb and the actinides in our tests, it told rightly whether a magnet has a net moment or is an antiferromagnet in 29 of 41, and gave moments to 30 of 43 that have no magnetic order. Its competing phases and elements may have used any of our builds. Put on one zero, their energies agreed within 0.13 meV per atom in nine of ten, but about one magnetic run in fifty ended in another state."}, "notes": ["The moments are spins alone, and a site's is that within a sphere whose radius is about 0.4 of its atom's shortest bond.", "The values with spin–orbit coupling rest on a further run, with no atom moved and the spins started along c. All the others leave it out. A small change in Ce's spin doesn't show that the coupling matters little.", "r²SCAN leaves the 4f electron of trivalent Ce at the Fermi level, which can make an insulator a metal. A partly filled 4f shell has several states in r²SCAN, and a calculation can end in one that is up to 0.1 eV per atom above the lowest.", "r²SCAN+rVV10 can give a metal moments that are too large, or that the real one lacks, and can choose the wrong order.", "The moment on Ce is the spin alone, without the orbital moment, which opposes the spin and is usually larger."], "caution": "Some of these results are doubtful; see the notes after them.", "values": {"magnetic_order": "antiferromagnetic", "kind_of_order_is_decided_in_this_method": false, "net_moment_μB_per_formula_unit": 0.0, "site_moments_μB": {"Ce": [1.1, -1.1], "Th": [0.08, -0.08]}, "with_spin_orbit": {"sizes_of_spin_moments_μB": {"Ce": 1.08}}, "without_it_on_the_same_k_points": {"sizes_of_spin_moments_μB": {"Ce": 1.09}}, "list_of_orders": [{"order": "the ground state's order (spins opposed in none of the Ce–Ce pairs at 4.18 Å, none at 7.25 Å and all at 8.01 Å)", "energy_meV_per_magnetic_atom": -1.3}, {"order": "parallel spins", "energy_meV_per_magnetic_atom": 0}, {"order": "spins opposed in none of the Ce–Ce pairs at 4.18 Å, all at 7.25 Å and all at 8.01 Å", "energy_meV_per_magnetic_atom": 2.8}, {"order": "spins opposed in all of the Ce–Ce pairs at 4.18 Å, all at 7.25 Å and all at 8.01 Å", "energy_meV_per_magnetic_atom": 4.2}]}, "structure": {"cell": {"a": 7.247, "b": 4.178, "c": 8.015, "beta": 107.48}, "sites": [["Rb", "1a", 0, 0, 0], ["Rb", "1e", 0.5, 0.5, 0], ["Ce", "1f", 0, 0.5, 0.5], ["Th", "1g", 0.5, 0, 0.5], ["S", "2m", 0.2423, 0, 0.7027], ["S", "2n", 0.2721, 0.5, 0.2974]], "relaxed_in": "r²SCAN+rVV10", "starting_structure": "a calculated one from the Alexandria database"}, "ground_state": {"method": "r²SCAN+rVV10", "program": "dft", "energy_above_hull_meV_per_atom": 36}, "notes_on_the_results": {"notes": ["By their coarse meshes of k-points, the list's energies can be several meV off.", "The magnetic order is undecided, since the lowest states are too close to rank with confidence. One of them has a net moment of 1.5 μB per formula unit, and the values are for another. Spins are parallel out to 7.25 Å, and opposed in all of the Ce–Ce pairs at 8.01 Å and in none at 8.36 Å. The spins form alternating (001) layers, 7.6 Å apart.", "This is the lowest state found from nine collinear starts. The list's distances and energies, per Ce, are from rougher runs with fewer k-points, on the structure relaxed from parallel spins. With the full k-points, and relaxed only where that promised a gain, this state lies 2.3 meV per Ce below parallel spins. Relaxing this order promised next to no gain, so its structure is the one to which the parallel start relaxed. The list leaves out further states, from +4.9 up."]}}